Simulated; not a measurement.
{"formula": "K3AgU2S6", "space_group": "C2/m", "property": "Bader charges", "method": {"name": "r²SCAN+rVV10, with Bader's analysis of the density", "program": "our DFT code", "known_error": "In our tests on over 100 crystals, our DFT code's and VASP's mean charges of an element differed by 0.01 e in the median, and by about 0.3 e at most, in perchlorates, where our DFT code's match a calculation with all the electrons."}, "notes": ["A Bader charge is not an oxidation state: in a salt it's usually smaller, and in an alloy it also counts how the atoms share the space.", "Our own script averages the atoms' charges, and gives any maximum of the density on a bond between two like atoms of a non-metal or metalloid to those atoms.", "Electrons between the atoms, as in an electride, count as an atom's unless the density has a maximum there.", "The values leave out spin–orbit coupling.", "The remaining notes are on the crystal's structure and ground state.", "A partly filled 5f shell has several states in r²SCAN, and a calculation can end in one that is up to 0.1 eV per atom above the lowest, with another gap and another ranking of the magnetic orders.", "The ground state's moments on uranium are the spins alone, without the orbital moments that spin–orbit coupling brings. The real moments on uranium, and their order, may be quite different, or they may vanish.", "r²SCAN puts the filled 5f levels of uranium too high and the empty ones too low, which can close a gap, and then makes its magnetic order unreliable.", "The ground state's two gaps alone don't show whether spin–orbit coupling has inverted the bands.", "r²SCAN+rVV10 can give a metal moments that are too large, or that the real one lacks, and can choose the wrong order."], "caution": "The crystal's structure or ground state is in some doubt; see the notes after the results.", "values": {"mean_charges_e": {"K": 0.8, "Ag": 0.49, "U": 2.1, "S": -1.18}, "mean_basin_volumes_Å3": {"K": 20.6, "Ag": 20.8, "U": 19.6, "S": 30.7}}, "structure": {"cell": {"a": 6.979, "b": 12.091, "c": 7.614, "beta": 107.53}, "sites": [["K", "2a", 0, 0, 0], ["K", "4g", 0, 0.3433, 0], ["Ag", "2d", 0, 0.5, 0.5], ["U", "4h", 0, 0.1675, 0.5], ["S", "4i", 0.2169, 0, 0.7026], ["S", "8j", 0.246, 0.3229, 0.7082]], "relaxed_in": "r²SCAN+rVV10", "starting_structure": "a calculated one from the Alexandria database"}, "ground_state": {"method": "r²SCAN+rVV10", "program": "our DFT code", "energy_above_hull_meV_per_atom": 23, "magnetic_order": "ferromagnetic", "kind_of_order_is_decided_in_this_method": false}, "notes_on_the_results": {"notes": ["The remaining notes are on the crystal's structure and ground state.", "The magnetic order is undecided, since the lowest states are too close to rank with confidence.", "The ground state's bands, in r²SCAN+rVV10, touch or overlap only slightly, and that functional can close a real gap."]}, "run_times": {"this_property": ["Our DFT code, r²SCAN+rVV10 single point with Bader charges (12 atoms, 294 k-points, spin-polarised): 1.9 min on 16 vCPUs (Intel Xeon)."]}}